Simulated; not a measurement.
{"formula": "ScHf3Cu2", "space_group": "P4mm", "property": "plasma frequency and Fermi velocity", "method": {"name": "r²SCAN", "program": "The DFT code and BoltzTraP2 26.3.1", "known_error": "In our tests on 28 metals, its plasma frequencies missed the measured ones by 13% in the median and were mostly too high, most of all in the magnets Fe and FeSn, at 1.7 and 2.6 times the measured."}, "notes": ["BoltzTraP2 interpolated the bands from 180 irreducible k-points. The sums over the Fermi surface are at 300 K, without spin–orbit coupling. The plasma frequency is Drude's, unscreened. All electrons are taken to have one mean free path λ, which isn't calculated. Correlations that make electrons heavier are left out.", "These are the figures of the magnetic order that is given, and can change much with that order."], "caution": "The crystal's structure or ground state is in some doubt; see the notes after the results.", "values": {"plasma_frequency_eV": 3.6, "rms_fermi_velocity_1e5_m_per_s": 3.44, "resistivity_times_mean_free_path_1e-16_ohm_m2": 14.3, "lowest_plasma_frequency_eV": 2.62, "highest_plasma_frequency_eV": 4.0, "resistivity_times_mean_free_path_along_best_axis_1e-16_ohm_m2": 11.6, "resistivity_times_mean_free_path_along_worst_axis_1e-16_ohm_m2": 26.8, "spin_polarisation_of_current_percent": -4}, "structure": {"cell": {"a": 3.155, "c": 11.265}, "sites": [["Sc", "1a", 0, 0, 0], ["Hf", "1a", 0, 0, 0.3104], ["Hf", "1b", 0.5, 0.5, 0.495], ["Hf", "1b", 0.5, 0.5, 0.8021], ["Cu", "1a", 0, 0, 0.6493], ["Cu", "1b", 0.5, 0.5, 0.1593]], "relaxed_in": "r²SCAN", "starting_structure": "a calculated one from the Open Quantum Materials Database"}, "ground_state": {"method": "r²SCAN", "program": "dft", "energy_above_hull_meV_per_atom": 54, "magnetic_order": "ferromagnetic", "kind_of_order_is_decided_in_this_method": false}, "notes_on_the_results": {"notes": ["The plasma frequency is 4.00 eV in the ab plane and 2.62 along c, with a root mean square of 3.60.", "The resistivity times λ is 11.6 × 10⁻¹⁶ Ω m² in the ab plane and 26.8 along c, with a harmonic mean of 14.3.", "The mean plasma frequency is 2.49 eV for the majority spin and 2.60 eV for the minority spin, which add in squares. In these sums the two spins have 0.29 and 0.49 states per eV and atom, with root-mean-square velocities of 3.90 and 3.13 × 10⁵ m/s. With one relaxation time, the current's spin polarisation is 4%, in favour of the minority spin.", "The remaining notes are on the crystal's structure and ground state.", "The magnetic order is undecided, since the lowest states are too close to rank with confidence. DFT often gives a metal weak moments that the real one lacks, so this one's may not be real."]}, "run_times": {"this_property": ["r²SCAN single point with band energies (6 atoms, 726 k-points, bands at 84 k-points, spin-polarised): 59 s on 4 vCPUs (AMD EPYC).", "r²SCAN single point with band energies, 2 runs (6 atoms, 726 k-points, spin-polarised): 29 s (bands at 180 k-points) and 36 s (bands at 320 k-points) on 16 vCPUs (AMD EPYC).", "BoltzTraP2, band interpolation and Boltzmann transport, 2 runs (6 atoms, 10 bands): 4 s (84 irreducible k-points) and 4 s (180 irreducible k-points) on 4 vCPUs (Intel Xeon).", "Together these used 22 vCPU-minutes."]}}